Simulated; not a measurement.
{"formula": "NiAlAs", "space_group": "F-43m", "property": "Bader charges", "method": {"name": "r²SCAN, with Bader's analysis of the density", "program": "our DFT code", "known_error": "In our tests on over 100 crystals, our DFT code's and VASP's mean charges of an element differed by 0.01 e in the median, and by about 0.3 e at most, in perchlorates, where our DFT code's match a calculation with all the electrons."}, "notes": ["A Bader charge is not an oxidation state: in a salt it's usually smaller, and in an alloy it also counts how the atoms share the space.", "Our own script averages the atoms' charges, and gives any maximum of the density on a bond between two like atoms of a non-metal or metalloid to those atoms.", "Electrons between the atoms, as in an electride, count as an atom's unless the density has a maximum there."], "values": {"mean_charges_e": {"Ni": -1.22, "Al": 2.03, "As": -0.81}, "mean_basin_volumes_Å3": {"Ni": 16.8, "Al": 6.3, "As": 21.2}}, "structure": {"cell": {"a": 5.616}, "sites": [["Ni", "4a", 0, 0, 0], ["Al", "4c", 0.25, 0.25, 0.25], ["As", "4d", 0.75, 0.75, 0.75]], "relaxed_in": "r²SCAN", "starting_structure": "a calculated one from the Open Quantum Materials Database"}, "ground_state": {"method": "r²SCAN", "program": "our DFT code", "energy_above_hull_meV_per_atom": 81, "magnetic_order": "none"}, "run_times": {"this_property": ["Our DFT code, r²SCAN single point with Bader charges (3 atoms, 17×17×17 k-mesh): 5 s on 4 vCPUs (AMD EPYC)."]}}